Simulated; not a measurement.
{"series": "Permittivity and gap: perovskite ATiO₃ with 4 Ca for A and 4 Zr for Ti in 8 formula units, with its cations in a quasi-random order, stress-free", "what_changes": "A", "about": "These values are gathered from the members' own records, and the series may have further members that aren't given here. A pair of members is compared in the methods that have both. The methods disagree on it if two put it in opposite orders, each by more than any stated margin, and it's otherwise too close to tell if one is within that margin. Signs are counted likewise. A percentage is null where the mean size is within the margin. Agreement between methods doesn't show that they're right.", "quantities": [{"quantity": "1000 over the mean static permittivity", "methods_and_checks": [{"for": ["Ba"], "about": "DFT in VASP at 0 K, in small ordered cells, from structures that the learned potential PET-MAD proposed. Each functional has its own relaxations. A ferroelectric cell's permittivity is that of one frozen domain. So a dopant or strain that makes it more polar can lower it here, and yet raise it at room temperature, by bringing the Curie point nearer. No such permittivity has a check against measurements. Of the checks against measurements that bear on such cells, r²SCAN+rVV10 passed 2 and missed 3, as the members' records say. It missed the check of changes with doping and alloying. A doped cell is one arrangement in one shape of cell, either of which can decide the sign of a change."}, {"for": ["Sr"], "about": "DFT in VASP at 0 K, in small ordered cells, from structures that the learned potential PET-MAD proposed. Each functional has its own relaxations. A ferroelectric cell's permittivity is that of one frozen domain. So a dopant or strain that makes it more polar can lower it here, and yet raise it at room temperature, by bringing the Curie point nearer. No such permittivity has a check against measurements. Of the checks against measurements that bear on such cells, r²SCAN+rVV10 passed 2 and missed 3, as the members' records say. It missed the check of changes with doping and alloying. A doped cell is one arrangement in one shape of cell, either of which can decide the sign of a change. Undoped SrTiO₃ is slightly ferroelectric here in r²SCAN+rVV10 and PBEsol, but not in the LDA, so a change that undoes this can raise its permittivity. The real crystal isn't polar even when cold, because of its ions' quantum motion, which is left out here."}], "members": [{"member": "Ba", "note": "As the cell repeats, its added Ca and Zr atoms form an endless network of sites under 4 Å apart. Its own record lists a doubt."}, {"member": "Sr", "note": "As the cell repeats, its added Ca and Zr atoms form an endless network of sites under 4 Å apart. By formal charges, its ions' shifts give a polarisation in µC/cm² of 6.9 in r²SCAN+rVV10, 7.4 in PBEsol and 6.2 in the LDA. Its own record lists a doubt.", "r²SCAN+rVV10": 14.1, "PBEsol": 15.1, "LDA": 14.8}]}, {"quantity": "the permittivity between fields of ±1 MV/cm along the most polarisable axis", "methods_and_checks": ["DFT in VASP at 0 K, in small ordered cells, from structures that the learned potential PET-MAD proposed. Each functional has its own relaxations. Of the checks against measurements that bear on such cells, r²SCAN+rVV10 passed none and missed 1, as the members' records say. A doped cell is one arrangement in one shape of cell, either of which can decide the sign of a change."], "members": [{"member": "Ba", "note": "As the cell repeats, its added Ca and Zr atoms form an endless network of sites under 4 Å apart. The field switches it in r²SCAN+rVV10 and PBEsol. Its own record lists a doubt."}, {"member": "Sr", "note": "As the cell repeats, its added Ca and Zr atoms form an endless network of sites under 4 Å apart. The field switches it in r²SCAN+rVV10 and PBEsol. Its own record lists a doubt.", "r²SCAN+rVV10": 96.8, "PBEsol": 107.0, "LDA": 88.0}]}, {"quantity": "the gap, in eV", "methods_and_checks": ["DFT in VASP at 0 K, in small ordered cells, from structures that the learned potential PET-MAD proposed. Each functional has its own relaxations, but for the hybrids and any G₀W₀, which are on the r²SCAN+rVV10 structures. Of the checks against measurements that bear on such cells, HSE06 passed 1 and missed none, as the members' records say. A doped cell is one arrangement in one shape of cell, either of which can decide the sign of a change."], "members": [{"member": "Ba", "note": "As the cell repeats, its added Ca and Zr atoms form an endless network of sites under 4 Å apart. Its own record lists a doubt.", "r²SCAN+rVV10": 2.99, "PBEsol": 2.6, "LDA": 2.54, "HSE06": 4.14, "dielectric-dependent hybrid": 4.35}, {"member": "Sr", "note": "As the cell repeats, its added Ca and Zr atoms form an endless network of sites under 4 Å apart. Its own record lists a doubt.", "r²SCAN+rVV10": 3.15, "PBEsol": 2.79, "LDA": 2.7, "HSE06": 4.33, "dielectric-dependent hybrid": 4.53}], "agreement": {"margin": 0.02, "all methods": {"on_each_member's_sign": {"agree": 2, "disagree": 0}, "on_each_pair's_order": {"agree": 1, "disagree": 0}}, "PBEsol against r²SCAN+rVV10": {"on_each_member's_sign": {"agree": 2, "disagree": 0}, "on_each_pair's_order": {"agree": 1, "disagree": 0}, "mean_difference": -0.375, "mean_absolute_difference_as_percent_of_the_mean_size": 12.2, "mean_absolute_difference_in_changes_between_members_as_percent_of_their_mean_size": 18.8}, "LDA against r²SCAN+rVV10": {"on_each_member's_sign": {"agree": 2, "disagree": 0}, "on_each_pair's_order": {"agree": 1, "disagree": 0}, "mean_difference": -0.45, "mean_absolute_difference_as_percent_of_the_mean_size": 14.7, "mean_absolute_difference_in_changes_between_members_as_percent_of_their_mean_size": 0.0}, "HSE06 against r²SCAN+rVV10": {"on_each_member's_sign": {"agree": 2, "disagree": 0}, "on_each_pair's_order": {"agree": 1, "disagree": 0}, "mean_difference": 1.16, "mean_absolute_difference_as_percent_of_the_mean_size": 37.9, "mean_absolute_difference_in_changes_between_members_as_percent_of_their_mean_size": 18.8}, "dielectric-dependent hybrid against r²SCAN+rVV10": {"on_each_member's_sign": {"agree": 2, "disagree": 0}, "on_each_pair's_order": {"agree": 1, "disagree": 0}, "mean_difference": 1.37, "mean_absolute_difference_as_percent_of_the_mean_size": 44.6, "mean_absolute_difference_in_changes_between_members_as_percent_of_their_mean_size": 12.5}}}]}